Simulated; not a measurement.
{"formula": "K3Bi3US8", "space_group": "R-3m", "property": "refractive index and optical absorption", "method": {"name": "r²SCAN+rVV10 by independent particles, moved to HSE06's gap, without excitons, local fields, phonons or spin–orbit coupling", "program": "dft", "known_error": "In our test on PbTe, whose gap spin–orbit coupling nearly closes, this method falsely made it a solar cell of 28% efficiency."}, "notes": ["Spin–orbit coupling, which is left out, splits a partly filled f shell, and may change the gap and this spectrum markedly.", "The onsets share the error of HSE06's gap. We have no test on such magnets, and in our tests on four magnetic dioxides of actinides HSE06 missed the measured gap by 0.3 eV on average.", "The remaining notes are on the crystal's structure and ground state.", "A partly filled 5f shell has several states in r²SCAN, and a calculation can end in one that is up to 0.1 eV per atom above the lowest, with another gap and another ranking of the magnetic orders.", "The ground state's moments on uranium are the spins alone, without the orbital moments that spin–orbit coupling brings. The real moments on uranium, and their order, may be quite different, or they may vanish.", "r²SCAN puts the filled 5f levels of uranium too high and the empty ones too low, so the real gap may be much wider than r²SCAN's.", "The ground state's band edges weren't searched for again with spin–orbit coupling, so its gap with that may be too wide. The ground state's two gaps alone don't show whether spin–orbit coupling has inverted the bands.", "With spin–orbit coupling a gap in r²SCAN+rVV10 is usually too narrow, unless the bands are inverted, so it needn't be nearer the real one than the gap without.", "r²SCAN+rVV10 can choose the wrong magnetic order, or give one to a crystal that really has none."], "caution": "Some of these results are doubtful; see the notes after them.", "values": {"refractive_index_at_long_wavelengths": 2.42, "electronic_permittivity": 5.85, "refractive_index_at_589_nm": 2.56, "refractive_index_at_589_nm_by_polarisation": {"across c": 2.65, "along c": 2.35}, "birefringence_at_long_wavelengths": 0.239, "birefringence_at_589_nm": 0.297, "abbe_number": null, "onset_of_direct_absorption_at_1_per_μm_eV": 2.95, "onset_above_band_gap_eV": 0.7, "onset_of_direct_absorption_at_10_per_μm_eV": 4.18, "direct_absorption_at_589_nm_per_μm": 0, "efficiency_of_an_ideal_solar_cell_0.5_μm_thick_by_direct_absorption_percent": 4.6}, "structure": {"cell": {"a": 8.152, "c": 22.241}, "sites": [["K", "9d", 0.5, 0, 0.5], ["Bi", "9e", 0.5, 0, 0], ["U", "3a", 0, 0, 0], ["S", "6c", 0, 0, 0.2623], ["S", "18h", 0.1608, 0.8392, 0.0678]], "relaxed_in": "r²SCAN+rVV10", "starting_structure": "a calculated one from the Alexandria database"}, "ground_state": {"method": "r²SCAN+rVV10", "program": "dft", "energy_above_hull_meV_per_atom": 9, "magnetic_order": "antiferromagnetic"}, "notes_on_the_results": {"notes": ["Spin–orbit coupling takes much of r²SCAN+rVV10's gap, so this spectrum, which lacks it, may be far from the real one.", "Every transition is moved up by 1.34 eV, which makes the least direct gap 2.42 eV, as in HSE06. The band gap in HSE06 is 2.25 eV, and without phonons nothing is absorbed between the two.", "The transition across r²SCAN+rVV10's least direct gap is forbidden or nearly so: its Kane energy 2|p|²/m is under 0.01 eV. The first transition at that point whose mean Kane energy is 1 eV or more lies 2.27 eV higher.", "Direct absorption that is under 1 per μm, but can still matter in a thick piece, begins at the least direct gap of 2.42 eV.", "Some polarisation reaches 1 per μm at 2.89 eV, and at 4.00 eV all of them do, a spread of 1.11 eV. By axis, it is first reached at 2.92 eV across c and 4.00 eV along c. In between, the strongest absorption falls back to 0.75 per μm, at 3.63 eV.", "Up to 9 eV, the mean ε₂, smoothed by 0.1 eV, has peaks of 15 at 5.3 eV and 3.5 at 8.1 eV.", "The mean index rises by 0.1110 from 656 to 486 nm, for an Abbe number of 14.0, which doesn't count, since the crystal absorbs at or near those wavelengths.", "Sunlight (AM1.5G) offers 9.8 mA/cm² above the band gap of 2.25 eV, of which a film 500 nm thick on a mirror, with no reflection at its front, absorbs 2.6 by direct transitions. With only the radiative loss of a perfect absorber with that gap, a film's efficiency would be 4.6%. That is as uncertain as the absorption near the edge.", "The shift exceeds the gap that it corrects, so the strength of the absorption near the edge is uncertain. Where that absorption is strong, the index is uncertain too, even at long wavelengths. In a magnet one shift for all transitions is crude, and those within an ion's own shell, which colour many such crystals, are missing. Its magnetic order, with its orbitals, has less symmetry than the given structure, and so adds to any difference between polarisations. Domains, or warmth, would average that part out. With Bi and uranium, spin–orbit coupling could lower the edge by anything from almost nothing to about 1.2 eV, and no value from this spectrum is corrected for that. If p, d or f levels of Bi and uranium form a band edge, spin–orbit coupling mixes them, which can brighten a weak or forbidden transition, though not one that parity forbids, and can shrink the spread between polarisations. r²SCAN+rVV10 misplaces the f levels of uranium, so the transitions from or to them are unreliable.", "The order of its spins splits polarisations that the given structure makes alike, so the spread of the onsets is unsure, and the birefringence may owe something to that order.", "The remaining notes are on the crystal's structure and ground state.", "In its magnetic order, a distortion strains the crystal by up to 0.2%, which is averaged out in the structure that is given."]}, "run_times": {"this_property": ["HSE06 single point with band energies, 2 runs (30 atoms, 8 k-points, bands at 7 k-points, spin-polarised): 25 to 28 min each on 32 vCPUs (Intel Xeon).", "PBEsol+U single point, 2 runs (30 atoms, 4 k-points, spin-polarised): 38 to 73 s each on 4 vCPUs (Intel Xeon).", "PBEsol+U search for the lowest filling of the orbitals (30 atoms, 4 k-points, spin-polarised, light settings): 4.8 min on 4 vCPUs (Intel Xeon).", "r²SCAN+rVV10 single point with independent-particle optics, 2 runs (30 atoms, 60 k-points, spin-polarised): 6.4 min (1 k-point for the optics, 71 empty bands) and 2.0 h (175 empty bands, k·p interpolation between the k-points) on 16 vCPUs (Intel Xeon).", "Together these used 62 vCPU-hours."]}}